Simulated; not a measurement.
{"formula": "ScPdSb", "space_group": "F-43m", "property": "shifts of the vibrations at Γ with pressure", "method": {"name": "harmonic modes at Γ, from force constants by perturbation theory in r²SCAN, in cells with 1% less and more volume, with the shape and atoms relaxed", "program": "The DFT code, with our own scripts for the modes and their slopes", "known_error": "In our tests on 14 insulators without moments, half of 62 measured slopes, all under 10 cm⁻¹ per GPa, were met within 0.4, and nine in ten within 1.1."}, "notes": ["A Grüneisen parameter is −d ln ν/d ln V, and a slope is that times the frequency over the bulk modulus, both at zero pressure and 0 K.", "In our tests, two codes' Grüneisen parameters differed by up to 0.15 for lines above 170 cm⁻¹, and mostly by up to 0.4 for those from 90 to 150, and none under 90 was compared. For a line near 90 cm⁻¹ that pressure softens fast, they were −5.9 and −4.4.", "Polar modes are taken at their transverse frequencies.", "The values leave out spin–orbit coupling."], "caution": "The crystal's structure or ground state is in some doubt; see the notes after the results.", "values": {"highest_mode_slope_cm-1_per_GPa": 4.0, "highest_mode_gruneisen_parameter": 2.06, "least_gruneisen_parameter_of_modes_from_50_cm-1": 2.0, "modes": [{"frequency_cm-1": 168, "symmetry": "T2", "allowed_in": "Raman and infrared", "gruneisen_parameter": 2.0, "slope_cm-1_per_GPa": 3.2, "kinetic_energy_and_motion": "Pd 50%, Sb 50%; stretches Pd–Sb"}, {"frequency_cm-1": 213, "symmetry": "T2", "allowed_in": "Raman and infrared", "gruneisen_parameter": 2.06, "slope_cm-1_per_GPa": 4.0, "kinetic_energy_and_motion": "Sc 83%"}], "bulk_modulus_GPa": 109}, "structure": {"cell": {"a": 6.342}, "sites": [["Sc", "4a", 0, 0, 0], ["Pd", "4c", 0.25, 0.25, 0.25], ["Sb", "4b", 0.5, 0.5, 0.5]], "relaxed_in": "r²SCAN", "starting_structure": "a calculated one from the Materials Project"}, "ground_state": {"method": "r²SCAN", "program": "dft", "energy_above_hull_meV_per_atom": 0, "magnetic_order": "none"}, "notes_on_the_results": {"notes": ["A separate calculation of its harmonic spectrum, by frozen waves, found no imaginary mode at its own wavevectors.", "The remaining notes are on the crystal's structure and ground state.", "Without spin–orbit coupling, a narrow gap in r²SCAN of a compound of Sb, Te, Hg or Tl can be too wide as well as too narrow."]}, "run_times": {"this_property": ["r²SCAN relaxation in a fixed cell, 3 runs (3 atoms, 9×9×9 k-mesh, 1 step): 6 to 8 s each on 4 vCPUs (AMD EPYC), summing to 22 s.", "r²SCAN DFPT Γ-point phonons with their ground state, 3 runs (3 atoms, 7×7×7 k-mesh): 13 to 14 s each on 4 vCPUs (AMD EPYC), summing to 40 s.", "Together these used 4.1 vCPU-minutes."]}}